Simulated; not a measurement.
{"material": "amorphous Ti₆₁Si₃₉ oxide", "nominal_atomic_percent": {"O": 66.67, "Si": 13.0, "Ti": 20.33}, "how_its_cells_were_made": "The learned potential PET-MAD-S 1.6 cooled 6 melts of about 100 atoms (starting temperature 3600 to 4100 K) at 80 to 90 K/ps, with its pressure corrected to DFT's, to 45% of their starting temperature, and then to 300 K in a few ps. VASP, in r²SCAN+rVV10 without spin, then relaxed each glass's atoms and volume at 0 K. Springs kept the hot anions from pairing. So fast a quench leaves more disorder than a real glass has, and the composition may really crystallise or unmix.", "cell": "Number 4 of 6. One cell's values scatter about the glass's.", "atoms_in_the_cell": {"O": 66, "Si": 13, "Ti": 20}, "structure": {"method": "A learned potential's quench, last relaxed in r²SCAN+rVV10 by our DFT code.", "cubic_cell_side_angstrom": 10.808, "positions_angstrom": {"O": [[0.6, 6.41, 7.04], [8.43, 8.25, 1.03], [1.8, 8.26, 8.09], [5.45, 1.81, 1.67], [6.09, 8.99, 0.2], [2.99, 0.28, 6.78], [1.75, 5.53, 1.93], [4.13, 10.32, 1.6], [7.94, 4.16, 8.2], [10.71, 0.77, 10.55], [9.79, 6.07, 1.53], [8.5, 2.41, 6.28], [9.52, 0.39, 4.84], [7.39, 5.26, 10.54], [0.26, 5.06, 4.8], [6.4, 6.24, 8.27], [8.58, 2.7, 0.67], [4.68, 6.28, 6.0], [0.65, 9.6, 5.31], [8.23, 7.1, 3.4], [2.02, 4.11, 10.44], [5.57, 5.75, 1.85], [2.89, 1.67, 0.8], [7.38, 1.69, 4.02], [6.0, 10.52, 6.16], [0.03, 0.16, 7.57], [9.88, 2.79, 4.0], [6.43, 1.51, 8.01], [10.36, 8.55, 2.75], [10.28, 8.35, 6.89], [0.35, 3.31, 1.22], [3.77, 5.66, 3.73], [6.21, 9.68, 8.53], [5.24, 3.55, 3.93], [4.9, 0.47, 10.19], [7.49, 4.16, 2.37], [8.23, 8.94, 5.27], [1.86, 2.23, 8.57], [1.77, 3.26, 3.32], [2.0, 7.06, 4.81], [2.33, 4.74, 7.93], [3.75, 7.82, 2.47], [5.94, 4.34, 6.55], [7.33, 6.52, 5.81], [2.52, 4.44, 5.45], [0.64, 0.95, 3.07], [1.07, 2.06, 5.55], [8.37, 10.56, 7.53], [3.87, 4.06, 1.5], [7.16, 10.31, 2.18], [2.12, 9.63, 3.13], [5.85, 8.0, 4.28], [4.67, 0.37, 4.02], [10.23, 9.04, 9.44], [3.95, 8.92, 9.42], [10.45, 3.78, 7.37], [2.13, 8.84, 0.59], [0.83, 6.7, 10.01], [4.23, 2.65, 6.36], [3.51, 6.56, 10.69], [3.53, 8.79, 5.59], [4.26, 3.33, 9.1], [8.96, 6.59, 8.79], [8.19, 10.52, 10.46], [9.99, 4.48, 10.27], [9.3, 2.02, 8.88]], "Si": [[5.27, 9.71, 9.82], [9.25, 7.51, 2.2], [6.13, 5.97, 6.71], [0.63, 2.28, 3.99], [8.81, 1.86, 4.78], [7.42, 7.69, 4.66], [3.02, 9.17, 1.89], [7.52, 9.55, 0.75], [6.77, 10.8, 7.55], [7.73, 5.58, 8.99], [2.64, 3.61, 9.01], [4.32, 0.92, 0.82], [9.04, 3.07, 7.67]], "Ti": [[5.67, 3.95, 2.25], [1.45, 1.18, 7.13], [4.34, 4.32, 5.31], [9.67, 10.78, 9.33], [3.83, 6.02, 1.59], [2.55, 7.89, 9.88], [10.52, 7.5, 8.59], [4.25, 10.48, 5.65], [0.55, 5.33, 0.36], [0.97, 4.74, 6.61], [8.51, 4.57, 0.97], [4.09, 7.42, 4.45], [10.11, 2.51, 10.65], [5.34, 2.91, 7.68], [1.36, 8.07, 6.32], [0.43, 9.99, 3.54], [1.73, 5.36, 3.92], [6.19, 0.73, 3.09], [9.53, 9.88, 6.19], [2.2, 3.21, 1.44]]}}, "density": {"method": "The volume that VASP's r²SCAN+rVV10 gave after the learned potential's quench.", "known_error": "It was 4% from the measured density (root mean square) in 45 oxide glasses and dense films.", "g_per_cm3": 3.13}, "thermal_conductivity": {"method": "Calculated by the harmonic theory of Allen and Feldman, in r²SCAN+rVV10 without spin, by our plane-wave PAW DFT code. That relaxed the cell's atoms again at its volume, to 0.003 eV/Å, and found its force constants by perturbation theory, at 500 eV and Γ. They were interpolated to 4×4×4 wavevectors, with the long-ranged forces of the Born charges. A mode's diffusivity sums its couplings to the others by the heat flux, and we gave that sum's delta function a Gaussian's standard deviation of 1.3 meV, which is four spacings of the lower half of the modes. The modes have Bose–Einstein statistics, and the structure is frozen at every temperature. Anharmonicity, the long free paths of sound waves, any electrons' heat and a film's interfaces are left out.", "known_error": "It usually reads low, and it failed its check on films. For about 55 bulk oxide glasses at room temperature, it gave a median 0.8 of the measured value, and 0.65 to 1.1 for eight in ten. About a quarter of those were measured as diffusivities, which we multiplied by our own heat capacities. For 19 oxide and nitride films the median was 0.8 too, but that range was 0.5 to 1.6, and it predicted the changes between one laboratory's films no better than assuming none. In–Zn and In–Ga–Zn oxides read 0.45 to 0.75, and no oxide of Hf or Zr could be checked. Other temperatures are nearly unchecked, and the cold values can be much lower still, as Si₃N₄'s was at 100 K.", "at_300_k_w_per_m_k": 0.936, "along_x_y_and_z_at_300_k_w_per_m_k": [0.948, 0.934, 0.927], "by_temperature_w_per_m_k": {"100 K": 0.449, "150 K": 0.63, "200 K": 0.763, "250 K": 0.861, "300 K": 0.936, "400 K": 1.04, "500 K": 1.1, "600 K": 1.14}}, "dielectric_response": {"method": "Perturbation theory in r²SCAN+rVV10 by our DFT code, on a shifted 2×2×2 mesh, with the ions' part from the harmonic modes at Γ. One soft mode can dominate that part in a cell.", "known_error": "These weren't themselves checked against measurements. In 356 oxide cells both constants were a median 2% above those of a method in VASP, whose static constant erred by about 25% against measured oxides. That one was 1.6 to 1.8 times too high for five of nine films with much La or Zr, and only 0.4 to 0.6 of the four highest measured constants, those of Nb₂O₅, SrTa₂O₆, LaLuO₃ and a bismuth borate.", "electronic_dielectric_constant": 3.78, "static_dielectric_constant": 12.1, "mean_born_charges_e": {"O": -2.17, "Si": 3.85, "Ti": 4.66}}, "run_times": ["r²SCAN+rVV10 relaxation, perturbation theory with a field and Allen–Feldman sums in our DFT code (99 atoms): 469 s on 16 vCPUs (AMD EPYC)."]}